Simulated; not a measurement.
{"formula": "Y3Fe5O12", "space_group": "Ia-3d", "property": "relaxed structure and ground state", "method": {"name": "PBE", "program": "dft", "in_general": "The crystal is relaxed with density functional theory in a plane-wave PAW code, using PBE, a GGA functional, with spin. DFT starts from a learned potential's guess (PET-MAD or PET-OMat) where that lies near the starting structure, and from the starting structure too where the guess goes far. A few collinear magnetic orders are tried wherever a moment survives, and the relaxation keeps the starting symmetry unless such an order lowers it. All this is at 0 K, for perfectly ordered crystals, without zero-point energy, spin–orbit coupling, a Hubbard U or long-range dispersion forces."}, "structure": {"cell": {"a": 12.414}, "sites": [["Y", "24c", 0.125, 0, 0.25], ["Fe", "16a", 0, 0, 0], ["Fe", "24d", 0.375, 0, 0.25], ["O", "96h", 0.0272, 0.0564, 0.6505]], "relaxed_in": "PBE", "starting_structure": "a measured one from the Crystallography Open Database", "before_relaxation": {"space_group": "Ia-3d", "cell": {"a": 12.375}, "sites": [["Y", "24c", 0.125, 0, 0.25], ["Fe", "16a", 0, 0, 0], ["Fe", "24d", 0.375, 0, 0.25], ["O", "96h", 0.0269, 0.057, 0.6501]]}}, "values": {"volume_Å3_per_atom": 11.96, "density_g_per_cm3": 5.12, "formation_energy_eV_per_atom": -2.171, "band_gap_eV": 0.66, "least_direct_gap_eV": 0.74, "magnetic_order": "ferrimagnetic", "net_spin_moment_μB_per_formula_unit": 5.0, "largest_atomic_spin_moment_μB": 3.54}, "measured": ["Measured at an unlisted temperature: a = 12.375 Å (Nakatsuka et al., Acta Crystallographica B, 1995; COD 2101364). The relaxed volume is 0.9% larger. In the measured cell, the relaxed fractional coordinates put every atom within 0.01 Å of its measured place."], "notes_on_the_results": {"notes": ["Relaxed Y₃Fe₅O₁₂: space group Ia-3d, 80 atoms in the primitive cell, 11.96 Å³ per atom, 5.12 g/cm³", "Neighbours: Y has 8 O (4 at 2.36 and 4 at 2.45 Å). Fe1 has 6 O at 2.02 Å [FeO₆ octahedron, angles 84 to 96°]. Fe2 has 4 O at 1.87 Å [FeO₄ tetrahedron, angles 99 to 115°]. O has 2 Fe at 1.87 and 2.02 Å (126° apart) and 2 Y at 2.36 and 2.45 Å. The shortest Y–Fe distance is 3.10 Å, Fe–Fe 3.47 Å and Y–Y 3.80 Å.", "Formation energy: −2.171 eV per atom, from hcp Y (space group P6_3/mmc), ferromagnetic bcc Fe (space group Im-3m) and O₂ molecules.", "Magnetism: ferrimagnetic, with a net moment of 5.00 μB per formula unit (μ₀M = 0.244 T). Spins are opposed in all of the Fe1–Fe2 pairs at 3.47 Å and in none of the Fe2–Fe2 pairs at 3.80 Å. The moments within atomic spheres, whose radii are about 0.4 of each atom's shortest bond and so grow with it, are Fe1 −3.54, Fe2 3.32, O 0.08 μB.", "This is the lowest state found from 85 collinear starts. On the structure relaxed from parallel spins, rougher runs with fewer k-points give the states these energies in meV per Fe, by the share of pairs that are opposed: this order (all of Fe1–Fe2 at 3.49 Å and none of Fe1–Fe1 at 5.40 Å), −406; 5/6 of Fe1–Fe2 at 3.49 Å and 1/4 of Fe1–Fe1 at 5.40 Å, −358; 3/4 of Fe1–Fe2 at 3.49 Å and 5/8 of Fe1–Fe1 at 5.40 Å, −336; parallel, 0. With each relaxed and with the full k-points, this state lies 419 meV per Fe below parallel spins. The list leaves out further states, from −333 up. In the list, the state at 0 is a metal.", "Band gap (PBE): 0.66 eV, from the top of the valence bands at Γ in the majority spin to the bottom of the conduction bands at Γ in the other. The least direct gap within one spin is 0.74 eV, at Γ."]}, "run_times": {"this_calculation": ["The learned potential PET-OMat, first guess at the structure, which DFT may not use (80 atoms): 10 s on 4 vCPUs (Intel Xeon).", "PBE single point, 88 runs (spin-polarised): from 25 s (80 atoms, 3×3×3 k-mesh, light settings) to 17 min (160 atoms, 16 k-points, light settings) on 16 vCPUs, summing to 4.0 h.", "PBE single point (80 atoms, 3×3×3 k-mesh, light settings): 24 s on 4 vCPUs (AMD EPYC).", "PBE single point (80 atoms, 3×3×3 k-mesh, spin-polarised, light settings): 19 min on 32 vCPUs (Intel Xeon).", "PBE relaxation, 2 runs (80 atoms, spin-polarised): 2.2 min (3×3×3 k-mesh, 5 steps) and 13 min (4×4×4 k-mesh, 9 steps) on 16 vCPUs (AMD EPYC).", "PBE single point with band energies, 3 runs (80 atoms, 4×4×4 k-mesh, spin-polarised): from 56 s (bands at 2 k-points) to 3.6 min (bands at 22 k-points) on 16 vCPUs, summing to 6.5 min.", "Together these used 80 vCPU-hours."]}}